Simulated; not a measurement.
{"formula": "Ba2MgAu3Ga4", "space_group": "P-4m2", "property": "relaxed structure and formation energy", "method": {"name": "r²SCAN", "program": "our DFT code", "known_error": "On alloys and other crystals with few anions or none in our tests, it missed measured formation enthalpies by 0.05 eV per atom and volumes by 1.5% on average. Its competing phases and elements may have used any of our builds. Put on one zero, their energies agreed within 0.13 meV per atom in nine of ten, but about one magnetic run in fifty ended in another state."}, "notes": ["A learned potential took the relaxation's first steps, and DFT finished it. No distortion of lower symmetry was looked for, except any that an order of spins or orbitals brings, so the crystal may be unstable against one.", "The values with spin–orbit coupling rest on a further run, with no atom moved. All the others leave it out. In our tests on six compounds, our DFT code and VASP differed by 0.01 eV per atom on average in the coupling's effect on the formation energy.", "The hull is built from a list of measured and predicted phases of these elements, in the same method. Most of those were relaxed by a learned potential and then loosely by DFT, which in a few left the potential's cell as it was.", "In our tests the cohesive energies of 22 transition metals missed by 0.4 eV per atom on average, and a compound carries its elements' errors in proportion.", "The states at the Fermi level are averaged over about 0.1 eV.", "A label such as Au1 counts that element's sites, in the structure's order.", "The formation energy is relative to bcc Ba, hcp Mg, fcc Au and α-Ga.", "Our list of phases has no other structure of this formula, so none was compared."], "values": {"formation_energy_eV_per_atom": -0.562, "energy_above_hull_meV_per_atom": 80, "cohesive_energy_eV_per_atom": 3.3, "band_gap_eV": 0.0, "states_at_fermi_level_per_eV_per_atom": 0.57, "unenhanced_sommerfeld_coefficient_mJ_per_K2_per_mol_of_atoms": 1.34, "density_g_per_cm3": 8.34, "volume_Å3_per_atom": 23.28, "magnetic_order": "none", "formation_energy_with_spin_orbit_eV_per_atom": -0.577, "band_gap_with_spin_orbit_eV": 0.0, "states_at_fermi_level_with_spin_orbit_per_eV_per_atom": 0.56, "dimensions_of_bonding": 3, "is_polar": false, "nearest_neighbours_Å": {"Au–Ga": 2.66, "Mg–Ga": 2.74, "Ba–Ga": 3.52}, "neighbours": {"Ba": "8 Ga (4 at 3.52 and 4 at 3.53 Å), 6 Au (4 at 3.52 and 2 at 3.64 Å) and 2 Mg at 3.64 Å", "Mg": "4 Ga at 2.74 Å, 4 Au at 3.25 Å and 4 Ba at 3.64 Å [distorted cuboctahedron]", "Au1": "4 Ga at 2.74 Å, 4 Mg at 3.25 Å and 4 Ba at 3.64 Å [distorted cuboctahedron]", "Au2": "5 Ga (4 at 2.66 and 1 at 2.67 Å) and 4 Ba at 3.52 Å", "Ga1 and Ga2": "4 Au at 2.66 Å, 4 Ga at 3.25 Å and 4 Ba at 3.53 Å", "Ga3": "3 Au (1 at 2.67 and 2 at 2.74 Å), 2 Mg at 2.74 Å and 4 Ba at 3.52 Å"}, "lowest_mixture_of_other_formulas": [{"formula": "BaMgAu2Ga2", "space_group": "P-3m1", "share_of_atoms": 0.6, "formation_energy_eV_per_atom": -0.638, "structure_is_from": "Alexandria"}, {"formula": "BaAuGa3", "space_group": "Cmcm", "share_of_atoms": 0.25, "formation_energy_eV_per_atom": -0.594, "structure_is_by_analogy": true}, {"formula": "BaAuGa", "space_group": "P2_13", "share_of_atoms": 0.15, "formation_energy_eV_per_atom": -0.738, "structure_is_from": "OQMD"}], "energy_above_that_mixture_meV_per_atom": 80}, "structure": {"cell": {"a": 4.602, "c": 10.991}, "sites": [["Ba", "2g", 0, 0.5, 0.2568], ["Mg", "1a", 0, 0, 0], ["Au", "1b", 0.5, 0.5, 0], ["Au", "2g", 0, 0.5, 0.6213], ["Ga", "1c", 0.5, 0.5, 0.5], ["Ga", "1d", 0, 0, 0.5], ["Ga", "2g", 0, 0.5, 0.8642]], "relaxed_in": "r²SCAN", "before_relaxation": {"source": "a calculated one from the Alexandria database", "space_group": "P-4m2", "cell": {"a": 4.643, "c": 11.09}, "sites": [["Ba", "2g", 0, 0.5, 0.2569], ["Mg", "1a", 0, 0, 0], ["Au", "1b", 0.5, 0.5, 0], ["Au", "2g", 0, 0.5, 0.6231], ["Ga", "1c", 0.5, 0.5, 0.5], ["Ga", "1d", 0, 0, 0.5], ["Ga", "2g", 0, 0.5, 0.8637]]}}, "notes_on_the_results": {"notes": ["No lower state came from starting with parallel spins."]}, "run_times": {"relaxation_and_ground_state": ["The learned potential PET-MAD, first guess at the structure, which DFT may not use (10 atoms): 13 s on 4 vCPUs (AMD EPYC).", "Our DFT code, r²SCAN single point, 5 runs (10 atoms): from 12 s (128 k-points, light settings) to 31 s (384 k-points) on 4 vCPUs (AMD EPYC), summing to 99 s.", "Our DFT code, r²SCAN relaxation (10 atoms, 192 k-points, 4 steps): 14 s on 16 vCPUs (AMD EPYC).", "Our DFT code, r²SCAN single point with band energies (10 atoms, 196 k-points, bands at 111 k-points): 17 s on 16 vCPUs (AMD EPYC).", "Our DFT code, r²SCAN single point with density of states (10 atoms, 147 k-points, 1,176-point k-mesh for the density of states): 19 s on 16 vCPUs (AMD EPYC).", "Our DFT code, r²SCAN+SOC single point with density of states (10 atoms, 147 k-points, 1,176-point k-mesh for the density of states): 53 s on 16 vCPUs (AMD EPYC).", "Together these used 35 vCPU-minutes."]}}